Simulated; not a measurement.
{"property": "core-level binding energies and their shifts (XPS)", "surface": "hydroxylated MgO(111), with 13.1 bridging OH per nm²", "species": "ZnEt2 (diethylzinc), adsorbed whole. Its Zn is bonded to 1 O of the surface.", "structure_from": "r²SCAN+rVV10 in our DFT code relaxed it, after a search with a learned potential. It's the lowest structure found in which the adsorbate stays whole, and its reactions, which may lead lower, weren't searched for. In that functional it lies at -0.74 eV from the clean slab and the free adsorbate.", "series": ["Core levels after adsorption of ZnEt2 on hydroxylated crystalline oxides, changing the oxide"], "slab": "The slab was cut from the bulk crystal, with 3 layers of Mg, of which the lowest is held. Both its outer planes are of OH. Here its cell has 34 H, 48 O, 36 Mg, Zn and 4 C in all, on 0.91 nm², which makes 1.09 of the added species per nm².", "definition": "A binding energy is the energy that takes one electron out of that atom's core shell, with the other electrons relaxed and the nuclei held, as in the main line of an X-ray photoelectron spectrum (XPS). It counts from the clean face's vacuum level, with the substrate's own lines held where they are on the clean face, as spectra are aligned in practice. A measured spectrum counts from the sample's Fermi level, and so lies several eV lower, so it's the distances between the lines here, the substrate's included, that compare with one. A shift is this line less the other, so that a positive one is a higher binding energy. Its initial-state part is the change in the depth of the shell's Kohn–Sham level without a hole, and its final-state part is the rest, which is negative where the hole is better screened. Satellites, multiplets and vibrations are left out.", "method": "Plane-wave PAW DFT in VASP 6.6.1, in r²SCAN, HSE06 and PBEsol, all on that one structure, with a cutoff of 450 eV, real-space projectors, Gaussian smearing of 0.05 eV, the Γ point, and the Coulomb kernel cut off across the vacuum. The PAW files are H, O, Mg_GW, Zn and C. Each energy is the difference of two self-consistent total energies, with and without the hole (ΔSCF). The hole is spherical and has no spin, and the rest of the core is frozen. The runs have no spin. The electron leaves the slab. Our own classical correction turns the thin slab, with a hole in every cell, into a thick solid with one hole. It treats the hole as a charge in a layered dielectric (after Komsa and Pasquarello, Phys. Rev. Lett. 110, 095505, 2013), whose permittivity is the slab's own answer to a field in r²SCAN. With a hole the bands' fillings are held, with few or no empty bands, so VASP's warnings of too few bands and of their order are expected. The energy is minimised until a step gains under 3 meV, or for at most 16 steps (twice, if those still gain over 30), in PBEsol from the ground state's orbitals, and then in each other functional from the last one's. That aims at the state which grows out of the ground state, though where the hole pulls an empty level down, electrons can drift into it. Charges are Bader's, from critic2, and count the hole's own. They're only a rough guide to a shift, since a hole makes its atom's basin swell, and the border between two atoms of one element moves easily. So a species' gain of Bader electrons overstates what the hole draws from the slab, most of all where its atom is bonded to the surface. A bond here is a distance within about 0.4 Å of the sum of two covalent radii.", "scale": "The calculation gives only differences, so each functional is made to match one measured line of each element, which no shift depends on: Zn 2p3/2 at 1021.8 eV from the Fermi level in zinc (as given by the X-Ray Data Booklet), with HSE06 made to match r²SCAN on ZnMe2 gas instead; C 1s at 290.84 eV in CH4 gas (as given by Wang and Chong, 2025); O 1s at 539.9 eV in H2O gas (as given by Ozaki et al., 2016); Mg 2p3/2 at 49.5 eV from the Fermi level in magnesium (as given by the X-Ray Data Booklet), with HSE06 made to match r²SCAN on MgCp2 gas instead. ", "known_errors": "Our lab check was on OH, water and small molecules on oxides, half of them on TiO₂. r²SCAN missed 14 measured shifts between two lines of one element in one sample by 0.30 eV on average, or 11% of their mean size (HSE06 by 0.31 eV and PBEsol by 0.29 eV), and by 1.1 at most, and had the right sign in 14 of the 14 of 0.2 eV or more. It missed 4 distances between lines of unlike elements by 0.34 eV on average, or 0.16% (HSE06 by 0.26 eV and PBEsol by 0.53 eV), and by 0.5 at most. That met our own marks. It had no case like this one, with such a species on this sort of substrate, so these values' errors may be larger. The scale of Zn and Mg is set in a metallic crystal, and carries over to other materials less well. On such scales r²SCAN's binding energies of gases were off from measurements by -0.1 to +0.1 eV for Sn, -1.2 to -0.3 eV for Ti, -1.1 to -0.3 eV for Cr, +0.3 to +0.4 eV for Fe and +0.2 to +0.9 eV for Co (at most 0.3%), and no other element was tested. A distance between such a line and another element's has that error too, and shifts between like compounds should be surer. On the molecules by which we chose the PAW files, r²SCAN's shifts differed on average from those of all-electron PySCF, whose whole core relaxes, by 0.14 eV for Zn (6%; 3 molecules; 0.29 eV in the final-state part alone), 0.05 eV for C (1%; 10 molecules; 0.03 eV in the final-state part alone), 0.03 eV for O (2%; 8 molecules; 0.05 eV in the final-state part alone) and 0.29 eV for Mg (12%; 4 molecules; 0.07 eV in the final-state part alone). In tests on a few insulators and semiconductors, a line moved by 0.03 eV on average and 0.16 at most with the holes twice as far apart, at the same coverage (21 holes, in PBEsol); by 0.03 eV on average and 0.10 at most with a thicker slab (9 holes, in PBEsol); by 0.01 eV on average and 0.08 at most with a finer k-mesh (15 holes, in PBEsol); by 0.03 eV on average and 0.13 at most with a cutoff of 600 eV and exact projectors (9 holes, in r²SCAN). Between our thin slabs of one compound, the distance of the substrate's own lines from each other varies by up to about 0.4 eV (0.7 in SrTiO₃). No shift of a surface species from a free molecule was checked against measurements, and such a one also has the error of the face's vacuum level. The lines are for this coverage, and include the field of the species in the other cells. In three PBEsol tests outside metals, a quarter of the coverage moved a line by 0.14 to 0.37 eV, or 14 to 27% of the species' change to the vacuum level. A line also depends on its structure: bonds 0.02 Å shorter moved one molecule's Hf 4f by 0.22 eV.", "substrate": {"about": "Its own lines are of a hole on one atom near the clean slab's middle, which is only 3 Å under its outermost atoms, moved by their initial-state shifts to the mean of that element's atoms there.", "binding_energy_eV": {"Mg 2p3/2": {"r²SCAN": 51.51, "HSE06": 51.55, "PBEsol": 51.35}, "O 1s": {"r²SCAN": 532.23, "HSE06": 532.09, "PBEsol": 532.36}}, "electronic_permittivity_in_the_slab's_middle_in_r²SCAN": 2.9, "change_of_the_vacuum_level_from_the_clean_face's_in_r²SCAN_eV": 1.54}, "lines": [{"line": "Zn 2p3/2", "atom": "Zn1", "which_is": "Zn in ZnEt2, bonded to 2 C, and to O of the surface", "atoms_like_it_with_itself": 1, "bond_lengths_ang": {"C": [1.99, 2.0], "surface O": [2.13]}, "height_over_the_clean_face's_outermost_heavy_atom_ang": 2.1, "binding_energy_eV": {"r²SCAN": 1024.72, "HSE06": 1024.71, "PBEsol": 1024.65}, "shifts": [{"from": "free ZnEt2's Zn bonded to 2 C", "eV": {"r²SCAN": -3.7, "HSE06": -3.7, "PBEsol": -3.72}, "initial-state_part_in_r²SCAN_eV": -2.77, "final-state_part_in_r²SCAN_eV": -0.93}], "in_r²SCAN": {"bader_charge_without_and_with_the_hole_e": [0.88, 1.42], "species'_gain_of_bader_electrons_with_the_hole": 0.14, "correction_for_the_hole's_images_already_included_eV": 3.52}}, {"line": "C 1s", "atom": "C2", "which_is": "C in ZnEt2, bonded to 2 H, C and Zn", "atoms_like_it_with_itself": 2, "bond_lengths_ang": {"H": [1.1, 1.1], "C": [1.54], "Zn": [2.0]}, "height_over_the_clean_face's_outermost_heavy_atom_ang": 2.9, "binding_energy_eV": {"r²SCAN": 286.75, "HSE06": 286.75, "PBEsol": 286.91}, "shifts": [{"from": "free ZnEt2's C bonded to 2 H, C and Zn", "eV": {"r²SCAN": -2.7, "HSE06": -2.72, "PBEsol": -2.71}, "initial-state_part_in_r²SCAN_eV": -1.79, "final-state_part_in_r²SCAN_eV": -0.91}], "in_r²SCAN": {"bader_charge_without_and_with_the_hole_e": [-0.3, -1.12], "species'_gain_of_bader_electrons_with_the_hole": 0.11, "range_of_the_like_atoms'_initial-state_shifts_from_this_one_eV": [0.0, 0.1], "correction_for_the_hole's_images_already_included_eV": 3.6}}, {"line": "C 1s", "atom": "C3", "which_is": "C in ZnEt2, bonded to 3 H and C", "atoms_like_it_with_itself": 2, "bond_lengths_ang": {"H": [1.09, 1.09, 1.1], "C": [1.53]}, "height_over_the_clean_face's_outermost_heavy_atom_ang": 4.3, "binding_energy_eV": {"r²SCAN": 287.9, "HSE06": 287.9, "PBEsol": 287.94}, "shifts": [{"from": "free ZnEt2's C bonded to 3 H and C", "eV": {"r²SCAN": -2.46, "HSE06": -2.47, "PBEsol": -2.46}, "initial-state_part_in_r²SCAN_eV": -1.66, "final-state_part_in_r²SCAN_eV": -0.8}], "in_r²SCAN": {"bader_charge_without_and_with_the_hole_e": [0.09, -1.06], "species'_gain_of_bader_electrons_with_the_hole": 0.1, "range_of_the_like_atoms'_initial-state_shifts_from_this_one_eV": [0.0, 0.27], "correction_for_the_hole's_images_already_included_eV": 3.82}}, {"line": "O 1s", "atom": "O4", "which_is": "surface O bonded to H and 3 Mg, and to Zn of the species", "atoms_like_it_with_itself": 1, "bond_lengths_ang": {"H": [0.97], "Mg": [2.13, 2.16, 2.18], "species Zn": [2.13]}, "hydrogen_bonds": ["donated to O, 2.12 Å from the H"], "height_over_the_clean_face's_outermost_heavy_atom_ang": 0.2, "binding_energy_eV": {"r²SCAN": 534.27, "HSE06": 534.17, "PBEsol": 534.23}, "shifts": [{"from": "the substrate's own line", "eV": {"r²SCAN": 2.04, "HSE06": 2.08, "PBEsol": 1.87}, "initial-state_part_in_r²SCAN_eV": 1.77, "final-state_part_in_r²SCAN_eV": 0.27}], "in_r²SCAN": {"bader_charge_without_and_with_the_hole_e": [-1.44, -0.9], "correction_for_the_hole's_images_already_included_eV": 3.28}}], "agreement_of_the_functionals": {"shifts_whose_sign_they_agree_on": 4, "shifts_whose_sign_they_disagree_on": 0, "their_mean_span": "0.06 eV, or 2% of the shifts' mean size"}, "clean_face's_top_atoms'_binding_energies_in_r²SCAN_eV": ["O bonded to H and 3 Mg, 0.0 Å deep: 534.41", "O bonded to 6 Mg, 2.3 Å deep: 532.23"], "structure": {"about": "In Å, with z along the outward normal. The atoms with lines are numbered, and the rest of the species and the slab's nearest atoms follow.", "cell_ang": [[10.276, 0.0, 0.0], [-5.138, 8.899, 0.0], [0.0, 0.0, 23.0]], "atoms": ["Zn1 0.00 0.00 0.00", "C2 1.57 -0.93 0.81", "C3 -1.89 0.29 2.18", "O4 0.66 0.62 -1.92", "C 2.70 0.07 1.14", "H 3.56 -0.40 1.64", "H 3.10 0.56 0.24", "H 2.35 0.87 1.79", "H 1.24 -1.39 1.75", "H 1.98 -1.76 0.22", "C -1.67 0.78 0.74", "H -1.02 0.48 2.81", "H -2.75 0.77 2.67", "H -2.07 -0.79 2.21", "H -2.59 0.61 0.16", "H -1.55 1.87 0.76", "H 1.57 0.72 -1.60", "H -2.08 -0.71 -1.19", "H 0.69 -2.27 -1.19", "H -1.92 2.03 -1.20", "H 3.15 -0.96 -1.20", "Mg 1.44 -0.89 -3.22", "Mg 1.43 2.15 -3.24", "Mg -1.11 0.64 -3.20", "H 3.23 2.28 -1.19", "H 5.72 0.64 -1.17", "O 3.13 -0.84 -2.15", "H 3.16 -3.83 -1.18", "O -1.95 -0.84 -2.13", "O 0.58 -2.34 -2.14", "O 3.11 2.08 -2.12", "O -1.95 2.11 -2.15", "O 2.29 0.64 -4.39", "O 0.58 3.60 -2.14", "H 0.56 3.51 -1.19", "O -0.26 -0.84 -4.39", "O 5.73 0.63 -2.13", "O -0.26 2.11 -4.41", "O 3.15 -3.80 -2.13", "Mg 4.03 0.63 -3.18"]}, "run_times": ["the ground state of a slab in VASP, in PBEsol and then r²SCAN and then HSE06, with its answer to a field (123 atoms): 580 s on 16 vCPUs (AMD EPYC).", "a core hole of a slab in VASP, in PBEsol and then r²SCAN and then HSE06, 4 runs (123 atoms): 268 to 391 s each on 16 vCPUs (AMD EPYC, Intel Xeon)."]}